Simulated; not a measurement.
{"formula": "HgIn4As4Se", "space_group": "R3m", "property": "effective masses", "method": {"name": "HSE06 with spin–orbit coupling and without phonons, as the bare bands' conductivity masses, averaged over each edge's carriers at 300 K", "program": "dft"}, "caution": "Some of these results are doubtful; see the notes after them.", "structure": {"cell": {"a": 4.304, "c": 52.931}, "sites": [["Hg", "3a", 0, 0, 0], ["In", "3a", 0, 0, 0.1972], ["In", "3a", 0, 0, 0.3978], ["In", "3a", 0, 0, 0.5965], ["In", "3a", 0, 0, 0.7975], ["As", "3a", 0, 0, 0.0483], ["As", "3a", 0, 0, 0.2471], ["As", "3a", 0, 0, 0.4477], ["As", "3a", 0, 0, 0.8474], ["Se", "3a", 0, 0, 0.6458]], "relaxed_in": "r²SCAN+rVV10", "starting_structure": "a calculated one, made by putting other elements into a structure from the Materials Project or the Crystallography Open Database and relaxing it with the learned potential PET-OMat"}, "values": {"electron_mass_mₑ": 0.029, "electron_mass_in_the_lightest_direction_mₑ": 0.027, "electron_mass_in_the_heaviest_direction_mₑ": 0.033, "electron_density_of_states_mass_mₑ": 0.025, "effective_density_of_conduction_states_at_300_K_per_cm3": 1e+17, "hole_mass_mₑ": 0.34, "hole_mass_in_the_lightest_direction_mₑ": 0.25, "hole_mass_in_the_heaviest_direction_mₑ": 1.4, "hole_density_of_states_mass_mₑ": 0.34, "effective_density_of_valence_states_at_300_K_per_cm3": 5.1e+18}, "ground_state": {"method": "r²SCAN+rVV10", "program": "dft", "energy_above_hull_meV_per_atom": 10, "magnetic_order": "none"}, "notes_on_the_results": {"notes": ["Electrons at 300 K, from the DFT code's levels in HSE06, with spin–orbit coupling. The sums are on a k-mesh of 571,320 points, which is filled where there are carriers. HSE06's levels were found at 94 distinct points, and give a gap of 0.19 eV. The electrons lie in one valley at Γ.", "Over all their valleys, the conductivity mass is 0.027 mₑ in the ab plane and 0.033 along c, with a harmonic mean of 0.029. The density-of-states mass is 0.025 mₑ, and so the complexity factor is 0.8, which is that mass over the conductivity mass's harmonic mean in all three directions, both unrounded, to the power 3/2. Among the calculated states within 0.1 eV of the edge, the next band lies at least 1.15 eV higher at the same wavevector.", "By our limits, HSE06 was made self-consistent on a thinned k-mesh here. In our tests such a mesh left light masses up to 7% off where the direct gap was under 0.8 eV.", "The least direct gap is only 0.19 eV. Light masses often go nearly as that gap, and then share HSE06's error in it. Their mean at 300 K can be well above the mass at the edge itself.", "Holes at 300 K, from the DFT code's levels in HSE06, with spin–orbit coupling. The sums are on a k-mesh of 212,064 points, which is filled where there are carriers. HSE06's levels were found at 1,063 distinct points, and give a gap of 0.19 eV. The holes lie in one valley at Γ.", "Over all their valleys, the conductivity mass is 0.25 mₑ in the ab plane and 1.35 along c, with a harmonic mean of 0.34. The density-of-states mass is 0.34 mₑ, and so the complexity factor is 1.0, which is that mass over the conductivity mass's harmonic mean in all three directions, both unrounded, to the power 3/2. Among the calculated states within 0.1 eV of the edge, the next band lies at least 0.07 eV lower at the same wavevector.", "The remaining notes are on the crystal's structure and ground state.", "The ground state's bands, in r²SCAN+rVV10, touch or overlap only slightly, and that functional can close a real gap."], "on_the_method": {"known_error": "We have no test on so narrow a gap, and in our tests on 15 crystals without moments and with gaps over 1 eV, HSE06's electron masses were typically 10% from the measured ones, while holes' are less sure."}}, "run_times": {"this_property": ["HSE06 single point (10 atoms, 64 k-points): 31 s on 16 vCPUs (AMD EPYC).", "HSE06 single point with band energies, 2 runs (10 atoms, 64 k-points, bands at 3 k-points): 46 to 62 s each on 16 vCPUs (AMD EPYC).", "r²SCAN single point with band energies, 2 runs (10 atoms, 25 k-points, bands at 59 k-points): 30 to 34 s each on 4 vCPUs (AMD EPYC).", "HSE06+SOC single point with band energies, 156 runs (10 atoms, 25 k-points): from 2.1 min to 10 min (both of those: bands at 8 k-points) on 32 vCPUs, summing to 8.2 h.", "Together these used 262 vCPU-hours."]}}